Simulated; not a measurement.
{"formula": "KRaLaWO6", "space_group": "F-43m", "property": "spin–orbit splittings at the band edges", "method": {"name": "r²SCAN with spin–orbit coupling", "program": "dft", "known_error": "In our tests on 11 semiconductors with no atom heavier than tellurium, r²SCAN's split-off energies were typically 5% under the measured ones (in Carrier and Wei, arXiv:cond-mat/0403409), while its gaps are usually too narrow, and its spin splittings have had only one test against measurement (Sakano et al., arXiv:1205.3005)."}, "notes": ["The bands, and so the gap, were made self-consistent with spin–orbit coupling, with no atom moved.", "The remaining notes are on the crystal's structure and ground state.", "Nearly all the compounds of Ra from which the hull is built are copies of like elements' compounds, so a missing competing phase is likelier than usual.", "The gap in r²SCAN is typically 20 to 30% too narrow, by our tests."], "caution": "Some of these results are doubtful; see the notes after them.", "values": {"r²SCAN_gap_without_the_coupling_eV": 2.98, "r²SCAN_gap_with_the_coupling_eV": 2.97, "valence_top_at": "Γ", "conduction_bottom_at": "X", "valence_spin_splitting_meV": 0, "conduction_spin_splitting_meV": 0, "conduction_spin_splitting_coefficient_α_eV_Å": "under 0.05"}, "structure": {"cell": {"a": 8.628}, "sites": [["K", "4a", 0, 0, 0], ["Ra", "4b", 0.5, 0.5, 0.5], ["La", "4c", 0.25, 0.25, 0.25], ["W", "4d", 0.75, 0.75, 0.75], ["O", "24g", 0.5265, 0.25, 0.25]], "relaxed_in": "r²SCAN", "starting_structure": "a guess, made by putting other elements into another crystal's structure, with its cell estimated from like compounds, by learned potentials and a fit to DFT's volumes"}, "ground_state": {"method": "r²SCAN", "program": "dft", "energy_above_hull_meV_per_atom": 14, "magnetic_order": "none"}, "notes_on_the_results": {"notes": ["Without the coupling, the valence edge at Γ is a threefold level. With it, the second pair of levels there lies under 1 meV lower than the first, and the third 17 meV lower. The closest fit to one threefold level has a split-off energy of 17 meV. That doesn't count as a value, since without the coupling another level lies 528 meV lower, and the coupling here may be strong enough to mingle the two.", "Without the coupling, the conduction edge isn't a threefold level that lies clear of the other bands, so it gets no split-off energy.", "Spins at the valence edge: the band's two branches lie within 1 meV of each other. At Γ the level is fourfold, or nearly, so no one linear coefficient describes it.", "Spins at the conduction edge: the band's two branches lie within 1 meV of each other. Near X they have no splitting that is linear in k, or one with a coefficient under 0.05 eV Å. The fit gives about 0.006, which is too small to be resolved here."]}, "run_times": {"this_property": ["r²SCAN+SOC single point with band energies (10 atoms, 4×4×4 k-mesh, with a search for the band edges over many further k-points): 57 s on 16 vCPUs (Intel Xeon)."]}}